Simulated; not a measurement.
{"film": "Ir", "face": "Ir(100)", "precursor": "Ir(hfac)(CO)2", "co_reactants": ["O2", "H2"], "abbreviations": {"Hhfac": "hexafluoroacetylacetone (enol), C5H2O2F6", "hfac": "hexafluoroacetylacetonate, C5HO2F6"}, "about": "A calculated cycle of thermal atomic layer deposition (ALD), in growth on one face of the film itself, so it says nothing of nucleation on another material. Its values are calculated, and use a measurement only where they say so. The precursor and the process may never have been tried, and volatility wasn't calculated. * marks an adsorbed species, (g) a gas and (s) a solid. Formulas show which atoms are joined, and no multiple bonds.", "caveat": "In rev-vdW-DF2's tests of this slab with Cl, CO and an adatom, a finer k-mesh than the energies' moved an energy of adsorption by up to 0.009 eV (0.5%), a wider cell (where the site was the same) by 0.02 eV (0.9%), and more held layers by 0.06 eV (3.3%), where the percentages are of those energies' mean size. This face is as it was cut. A real clean Ir(100) takes on a denser, nearly hexagonal top layer, which many adsorbates undo, and which wasn't calculated.", "series": ["Thermal ALD on Ir(100) with O2 and then H2, in which the metal's precursor changes", "Thermal ALD on Ir(100) from Ir(hfac)(CO)2, in which the co-reactant changes", "Thermal ALD from Ir(hfac)(CO)2 and O2 and then H2, in which the film or its face changes"], "conditions": "Ir(hfac)(CO)2 at 10 Pa for 2 s, then O2 at 100 Pa for 10 s, then H2 at 100 Pa for 10 s, each followed by 5 s in vacuum.", "method": {"slab": "The slab was cut from the crystal at rev-vdW-DF2's lattice (a = 3.859 Å), and is 7.7 Å thick, with its lowest 60% of atoms held. In rev-vdW-DF2 its surface energy is 22% above that of the lowest face that was tried, (111).", "dft": "Plane-wave PAW DFT in our DFT code. Each adsorbed fragment and each step was calculated alone on a slab about 11 to 14 Å wide. Learned potentials proposed poses and paths, and rev-vdW-DF2 gave the structures and the adsorbates' harmonic vibrations. r²SCAN+rVV10, optB88-vdW and RPBE are single points on those. optB88-vdW is close kin to rev-vdW-DF2, so their agreement shows little. RPBE has no dispersion, and can leave a molecule unbound on those structures, which acts as a false barrier to its landing, so its kinetics means little for bulky precursors.", "network": "The steps were listed by rule: the loss of each ligand, the scissions of small fragments, chosen transfers of H and of ligands, and the ways to volatile products. A step outside that list may be faster. A metal complex or silane that any of our cycles doses is taken only in the pose in which it lands, even where a step makes it on the face. Some have a form that is lower by 0.2 to about 2 eV, so such a step can be far too slow. A larger ligand breaks down only by the one or two routes that a rough search with the learned potential PET-MAD found easiest, and takes H in one order. That choice matters: for one Ru precursor, adding other cycles' carbon fragments cut the growth 7 to 600 times, and the precursor's own deposition thousands of times.", "rates": "Harmonic transition-state theory, on the adsorbates' own modes less a saddle's lowest, with those under 50 cm⁻¹ raised to that, and ideal gases with their full entropy. There's no tunnelling, and equivalent paths count once. Diffusion and a molecule's landing in its adsorbed state are assumed to have no barrier. An atom joins or leaves a solid, with no barrier, as a bare adatom. On a flat face a lone one usually lies well above the solid, so the last ligand may leave more easily at a real step or island. A metal atom can also do so with one of the face's O, as at a kink, and in a further run with one halogen. Either can give etching, which may or may not be real. Where DFT's layers of a compound film's own elements, or of Al or Zn, gather into islands, atoms also pass straight between those and the solids, which can speed etching as well as growth, though a step's values are a lone adatom's. Other atoms first have to leave theirs.", "simulation": "Our own mean-field rate equations, with 15 sites a nm² and nothing fitted to measurements, ran from the clean face for up to 100 cycles. Residues can go on building up for thousands, so even a growth that isn't marked as still changing may later fall, or stop. By-products never return, one with a metal, Si or B but no C or H leaves no faster than its vapour pressure in that functional allows (where it isn't also a reactant, and the calculated solids and 100 Pa of O2 can make it up; RPBE's is often many powers of ten above the others', and can give false etching), and the face keeps its structure. In a cycle, residues stay on top and block the face, and a solid that their chemical potentials favour is only noted. The precursor was also run by itself, on the steps that all its cycles on this face share, and once more with its metal's carbides, nitrides, oxides and phosphides free to grow and one atomic layer of the film within reach. Any carbon of its own can also become graphite, with no barrier, in a third such run, and in no other. In those three its own O, and its N except on a nitride, are crowded as its other fragments are. No other solid has a surface of its own, so the model can miss the growth of an oxide that ends a real window. The cycles ended sooner only where they repeated exactly, or were very slow to integrate. Any others are marked as still changing if their deposit varied by over 5% plus 0.005 atoms a nm² in the last 30, unless they swing. A swing's mean can depend on the time steps. Bare foreign adatoms that are under 1e-20 a site name no solid, unless the face also holds islands of them, or bare carbon chains.", "crowding": "A fragment's binding weakens as in DFT's layers of it, or of one with the same two or more atoms other than H, and steeply beyond the densest, which a small cell can make too sharp for a large ligand. Any other, and NH3, is raised by the layer's spreading pressure times its van der Waals footprint, and if it's volatile by at most its binding. Any attraction in DFT's layers is left out, unless single atoms gather into islands. A gas with a calculated vapour pressure counts as volatile above 1e-4 Pa, a sharp switch that can itself start or stop the growth. Only this cycle's own layers lend their curves, so another cycle on this face may crowd the same fragment differently. A molecule that may lie on top of the layer takes almost no room, so one that evaporates slowly can pile up past a layer. A metal complex's saddle is raised as its reactants are, and any other by the mean of its two sides. There are no hydrogen bonds between unlike species, so NH3 and H2O are hindered too much. In 5678 of our rev-vdW-DF2 calculations of a fragment or a saddle in a layer of another, made after this rule was chosen, the mean rise was 0.52 eV, and 0.80 eV by this rule, whose mean error was 0.50 eV (77% of the rises' mean size). 40% of those layers were of O, CO, Cl or F, and 75% on pure metals. A full layer can jam, since a step's products need their whole size in it, which can give a false lack of growth. Growth can be very sensitive to those sizes: making one residue 7% smaller cut one cycle's a hundredfold, and giving fragments that differ only in H their own sizes, in place of one, moved some onsets by over 200 K, in several functionals alike. The model also assumes that H crowds only H, that bare metal atoms crowd only each other, that a co-reactant's own O, N, halogen, Si, B, Al or Zn species crowd only each other (but for O beside a halide or oxide precursor), and that all the rest crowd each other. In DFT's layers those groups do crowd each other. The assumption stands in for a real layer's defects and for reactions on top of it, so the groups' amounts can add up to more than a real face holds. One further run has a single group. Where a layer was calculated in two cells, and its lone fragment binds more strongly in the wider one than in the narrower, that gain is left out, as is any smaller repulsion."}, "checks_against_measurements": ["This model missed our pass mark against published processes (70% of each outcome right, and temperatures within 50 K, better than guessing their median and 75% in order). So did an earlier version, whose cases guided its changes. It ran at its own doses, on flat faces, and is fitted to no case, but wasn't built blind to any. Growth counted, self-limited or not, at any temperature that the paper tried, unless one foreign solid stayed favoured. The figures are rev-vdW-DF2's. Its new cases are too few for a pass. Of 6 processes that grew the metal, it grew it in 3, but all of those are just old cases with one more dose. In 6 that grew an oxide or a nitride, it grew no metal, but nothing else either. For 7 precursors, its temperatures of decomposition were a mean 219 K from the published ones (42% of the absolute temperature; +162 K with its sign), or 120 K (23%; +40 K) if their carbon can become graphite, against 85 K for guessing their median. Many of the published ones are only upper bounds, and one is disputed. On the old cases, which are no test of the changes, it grew the metal in 19 of the 24 that did (RPBE in 4, and rev-vdW-DF2 in 2 if every adsorbate crowds every other), and wrongly in 3 of the 11 that didn't. It was off by 78 K (16%; +58 K) in 18 lowest reported temperatures of growth, against 47 K for guessing, and by 267 K (50%; +255 K) in 8 of decomposition, or 126 K (24%; +37 K) with graphite, against 86 K. Temperatures outside 50 to 650 °C count as those ends, and without graphite 9 of the 15 precursors didn't decompose below 650 °C. Most of the processes that grew the metal burn the ligands of Ru, Rh or Ir, and none confirms the model's growth from a chloride, or of a silicide or an aluminide.", "The model also missed our pass mark on published processes for Co, Cu, Ni, Pt, W and four nitrides, with no silicide or aluminide among them. They were listed beforehand, but the model was then changed after runs on closely related cycles, and a few weren't calculated. In rev-vdW-DF2 it grew the metal in 13 of 15 that did (7 if every adsorbate crowds every other, and 4 in RPBE), though two of those were only a Cu precursor's own decomposition. The count stayed at 13 until more of nitrogen's steps were added, which made it 14, but that came after these results had been seen, so the gain is no test. It grew the metal in just 2 of 12 more that had been set aside as poorer tests. It grew a conducting nitride in 2 of 10 that did, and only from 450 °C. Of 28 that gave an oxide, another nitride or nothing, it wrongly grew the conductor in 11 (4 with that crowding), and nothing in 14. With O₂ or O₃ as the only co-reactant, all 12 processes of Co, Cu, Ni and W really gave oxides, but it gave the metal in 7. It was off by a mean 122 K (23% of the absolute temperature; +89 K with its sign) in 11 lowest reported temperatures of growth, most of all on the nitrides, against 79 K for guessing their median. In 11 temperatures of decomposition, many only bounds and none on Cu or Ni, it was off by 264 K (51%; +264 K), or 135 K (26%; +84 K) with graphite, against 66 K. Those figures count as 650 °C the 2 that didn't grow below that, and the 7 that didn't decompose (1 with graphite).", "Against the tabulated enthalpies of 26 whole reactions of 12 precursors (halides, carbonyls and RuO₄), for each molecule of precursor, the mean absolute error was 1.57 eV (47% of the mean size) in rev-vdW-DF2, 1.59 (47%) in r²SCAN+rVV10, 1.94 (57%) in optB88-vdW and 1.76 (52%) in RPBE. Every one was too far uphill in every method, so the methods' spread doesn't show this error. VASP repeated three of them in all but RPBE, and was a further 0.05 to 0.36 eV uphill (2% to 13% of the error). In rev-vdW-DF2, 93 differences between them of over 0.3 eV (5.1 on average) were 15% off, and 95% had the right sign. So rev-vdW-DF2 missed our pass mark (0.5 eV and 15%). For 3 that burn two precursors' ligands, the mean absolute error was 5.53 eV (8.9% of the mean size) in rev-vdW-DF2, 4.46 (7.1%) in r²SCAN+rVV10, 5.67 (9.1%) in optB88-vdW and 4.88 (7.8%) in RPBE. So rev-vdW-DF2 missed our pass mark (the same).", "Against 15 barriers of small molecules on Ru, Rh, Ir and NiAl, derived from measurements (three are those of functionals that match molecular beams, one of them RPBE), the mean absolute error was 0.41 eV (46% of the mean size) in rev-vdW-DF2, 0.50 (55%) in r²SCAN+rVV10, 0.35 (39%) in optB88-vdW and 0.16 (18%) in RPBE. On average rev-vdW-DF2 put the 7 from the gas 0.56 eV (77%) too low, the 5 splittings on the surface 0.29 eV (31%) too low and the 3 recombinations 0.28 eV (22%) too high. In rev-vdW-DF2, 29 differences between them of over 0.2 eV (0.87 on average) were 58% off, and 86% had the right sign. So rev-vdW-DF2 missed our pass mark (0.2 eV and 25%, with differences under 50% off and 85% right in sign). RPBE met it. Trends between faces are barely tested. No measured case had a halogen, a precursor or a large ligand, or was on Mo or a silicide.", "Against 9 binding energies of H, O and small molecules on Ru, Rh and Ir, derived from measurements, the mean absolute error was 0.33 eV (29% of the mean size) in rev-vdW-DF2, 0.49 (43%) in r²SCAN+rVV10, 0.33 (29%) in optB88-vdW and 0.29 (25%) in RPBE. In rev-vdW-DF2, all of them were too strong. RPBE's error is mostly that of NH₃ and two alkanes, which it binds too weakly or not at all. In rev-vdW-DF2, 7 differences between them of over 0.2 eV (0.61 on average) were 25% off, and 100% had the right sign. So rev-vdW-DF2 missed our pass mark (0.2 eV and 25%, with differences under 50% off and 85% right in sign). Trends between faces are barely tested. No measured case had a halogen, a precursor or a large ligand, or was on Mo or a compound."], "this_network": {"fragments": 80, "steps": {"with a saddle": 132, "with no saddle on their lowest proposed path": 4, "with an estimated top": 4, "dropped, since a fragment of theirs falls apart by itself": 3, "left out for want of a value": 1}, "layers": 12, "left_out": ["C2H5* → CH3* + CH2*"]}, "how_steps_are_given": "Each functional's list is the reaction energy and the barrier (electronic, in eV), and log10 of the rate constant per second at 200, 300 and 400 °C. All are for the bare face, and count from reactants that lie apart, so crowding changes them. A rate is the constant times each reactant's coverage, and a landing's is for one site at its dose's pressure. The bonds and the prefactor are rev-vdW-DF2's, and the prefactor goes with the electronic barrier at 300 °C. The lists of fastest steps rank only scissions, chosen transfers and desorption, and not additions or most other reverse steps, which may be faster.", "cycle": {"simulation": "rev-vdW-DF2's at 250 °C", "outcome": "self-limited growth", "its mean cycle's balance for each Ir atom, to two figures, without traces but with side reactions, which an endless supply of gas can make huge": "Ir(hfac)(CO)2(g) + 9.5 H2(g) + 8.3 O2(g) → Ir(s) + 0.66 CF2O(g) + 5.9 CO2(g) + 0.47 CO(g) + 7.7 H2O(g) + 4.7 HF(g)", "route": "One closed route along that cycle's net flows, for one unit of Ir. Others run beside it, so its net reaction needn't be the balance.", "net": {"reaction": "Ir(hfac)(CO)2(g) + 5/2 H2(g) + 5 O2(g) → Ir(s) + 7 CO2(g) + 6 HF(g)", "electronic energy, and free energy at 200, 300 and 400 °C with each gas at 1 bar, in eV": {"rev-vdW-DF2": [-24.54, -27.31, -27.96, -28.6], "r²SCAN+rVV10": [-24.09, -26.87, -27.51, -28.15], "optB88-vdW": [-24.35, -27.13, -27.77, -28.42], "RPBE": [-25.06, -27.83, -28.48, -29.12]}, "agreement": "The functionals agree on the sign at 300 °C, where they differ by up to 0.97 eV, or 3% of its mean size.", "by_other_methods": {"about": "Enthalpy at 298 K, partly from measurement. The gases and the solid's free atoms are in each method, in Gaussians, with rev-vdW-DF2's vibrations. The atoms condense by their elements' measured enthalpies of sublimation (CRC Handbook, 2000), and a compound forms from its elements in rev-vdW-DF2. It has no spin–orbit coupling, whose lowering of a heavy atom would put deposition further downhill. No rate or simulation uses it. Against the tabulated enthalpies of 12 reductions of gaseous halides and oxides by H₂, the mean absolute error was 0.46 eV (20% of the mean size) in ωB97M-V, 0.55 (23%) in ωB97M(2) and 0.35 (15%) in CCSD(T). So ωB97M-V missed our pass mark (0.5 eV and 15%). On the 26 reactions by which the slabs' methods were checked, the mean absolute error was 0.72 eV (21% of the mean size) in ωB97M-V, 0.85 (25%) in ωB97M(2) and 0.32 (9.4%) in CCSD(T). On the 3 that burn ligands, the mean absolute error was 1.68 eV (2.7% of the mean size) in ωB97M-V, 1.68 (2.7%) in ωB97M(2) and 0.32 (2.1%) in CCSD(T) (on the 1 that gave a value). No scored case had Rh or Ir.", "enthalpy_at_25_°C_eV": {"CCSD(T)": -25.7, "ωB97M-V": -25.25, "ωB97M(2)": -24.96}}}, "doses": [{"dose": "Ir(hfac)(CO)2", "sum": "Ir(hfac)(CO)2(g) → Ir(s) + 2 CO2(g) + HF(g) + 5 CF*", "steps": [{"step": "Ir(hfac)(CO)2(g) → Ir(hfac)(CO)2*", "rev-vdW-DF2": [-3.51, 0.0, 3.6, 3.5, 3.5], "r²SCAN+rVV10": [-4.24, 0.0, 3.6, 3.5, 3.5], "optB88-vdW": [-3.48, 0.0, 3.6, 3.5, 3.5], "RPBE": [-0.96, 0.0, 3.6, 3.5, 3.5]}, {"step": "Ir(hfac)(CO)2* → Ir(hfac)(CO)* + CO*, with no saddle by assumption", "note": "Many starts of Ir(hfac)(CO)2* fell apart as they relaxed on the learned potential PET-MAD, so the simulation lets it split and rejoin with no saddle, beside any path that has one. DFT didn't test that.", "reaction_energy_eV": {"r²SCAN+rVV10": -0.99, "optB88-vdW": -0.78, "RPBE": -0.8}}, {"step": "Ir(hfac)(CO)* → Ir(hfac)* + CO*", "rev-vdW-DF2": [0.02, 0.42, 8.1, 8.9, 9.5], "r²SCAN+rVV10": [-0.07, 0.46, 7.7, 8.6, 9.2], "optB88-vdW": [0.02, 0.38, 8.6, 9.3, 9.8], "RPBE": [0.12, 8.1, 8.9, 9.4], "bonds_at_the_saddle": "Ir–C 2.54 Å", "log10_prefactor": 12.6}, {"step": "Ir(hfac)* → Ir(CF3C(O)CC(CF3)O)* + H*", "rev-vdW-DF2": [-0.32, 0.82, 6.3, 7.6, 8.6], "r²SCAN+rVV10": [-0.35, 0.86, 5.9, 7.3, 8.3], "optB88-vdW": [-0.29, 0.88, 5.6, 7.0, 8.1], "RPBE": [0.74, 7.1, 8.3, 9.1], "bonds_at_the_saddle": "C–H 1.48 Å", "log10_prefactor": 14.8}, {"step": "Ir(CF3C(O)CC(CF3)O)* → Ir* + CF3C(O)CC(CF3)O*", "rev-vdW-DF2": [0.0, 3.1, 5.0, 6.3], "r²SCAN+rVV10": [-0.06, 1.08, 2.0, 4.0, 5.4], "optB88-vdW": [0.03, 0.89, 4.0, 5.7, 6.9], "RPBE": [0.08, 0.82, 4.8, 6.3, 7.4], "bonds_at_the_saddle": "Ir–O 2.90 Å", "log10_prefactor": 13.5}, {"step": "CF3C(O)CC(CF3)O* → CC(CF3)O* + CF3CO*", "rev-vdW-DF2": [-0.22, 0.98, 3.0, 4.7, 6.0], "r²SCAN+rVV10": [-0.14, 1.1, 1.7, 3.7, 5.1], "optB88-vdW": [-0.19, 0.95, 3.3, 5.0, 6.2], "RPBE": [-0.41, 0.9, 3.8, 5.4, 6.5], "bonds_at_the_saddle": "C–C 2.11 Å", "log10_prefactor": 13.3}, {"step": "CC(CF3)O* → CF3CO* + C*", "rev-vdW-DF2": [-0.89, 0.87, 4.0, 5.6, 6.7], "r²SCAN+rVV10": [-1.04, 0.9, 3.7, 5.4, 6.5], "optB88-vdW": [-0.82, 0.88, 3.9, 5.5, 6.7], "RPBE": [-0.73, 4.5, 6.0, 7.0], "bonds_at_the_saddle": "C–C 2.01 Å", "log10_prefactor": 13.2}, {"step": "CF3CO* → CCF3* + O*", "times": "2", "rev-vdW-DF2": [-0.25, 0.63, 6.6, 7.8, 8.6], "r²SCAN+rVV10": [-0.3, 0.69, 6.1, 7.3, 8.2], "optB88-vdW": [-0.22, 0.6, 7.0, 8.1, 8.8], "RPBE": [-0.25, 0.62, 6.8, 7.9, 8.7], "bonds_at_the_saddle": "O–C 2.03 Å", "log10_prefactor": 13.3}, {"step": "CCF3* → CCF2* + F*", "times": "2", "rev-vdW-DF2": [0.27, 1.05, 2.1, 4.1, 5.4], "r²SCAN+rVV10": [0.21, 1.12, 1.4, 3.4, 4.9], "optB88-vdW": [0.26, 1.02, 2.5, 4.3, 5.6], "RPBE": [1.16, 1.0, 3.1, 4.6], "bonds_at_the_saddle": "C–F 2.10 Å", "log10_prefactor": 13.3}, {"step": "CCF2* → CCF* + F*", "times": "2", "rev-vdW-DF2": [-0.26, 0.69, 5.6, 6.8, 7.7], "r²SCAN+rVV10": [-0.36, 0.71, 5.3, 6.6, 7.5], "optB88-vdW": [-0.33, 0.61, 6.5, 7.5, 8.3], "RPBE": [0.79, 4.5, 6.0, 7.0], "bonds_at_the_saddle": "C–F 1.83 Å", "log10_prefactor": 12.9}, {"step": "CCF* → CF* + C*", "times": "2", "rev-vdW-DF2": [-0.8, 0.99, 2.9, 4.7, 6.0], "r²SCAN+rVV10": [-0.94, 0.96, 3.2, 4.9, 6.2], "optB88-vdW": [-0.71, 1.05, 2.3, 4.2, 5.5], "RPBE": [-0.77, 0.99, 2.9, 4.7, 6.0], "bonds_at_the_saddle": "C–C 1.92 Å", "log10_prefactor": 13.4}, {"step": "CO* + O* → CO2*", "times": "2", "rev-vdW-DF2": [0.86, 0.95, 2.3, 4.0, 5.2], "r²SCAN+rVV10": [0.84, 1.04, 1.4, 3.3, 4.6], "optB88-vdW": [0.95, 1.0, 1.4, 3.2, 4.5], "RPBE": [1.14, 1.14, -0.6, 1.6, 3.1], "bonds_at_the_saddle": "C–O 1.71 Å", "log10_prefactor": 12.4}, {"step": "CO2* → CO2(g)", "times": "2", "rev-vdW-DF2": [0.3, 0.3, 13.0, 13.1, 13.1], "r²SCAN+rVV10": [0.59, 0.59, 10.5, 11.6, 12.3], "optB88-vdW": [0.24, 0.24, 13.0, 13.1, 13.1], "RPBE": [-0.64, 0.0, 13.0, 13.1, 13.1], "log10_prefactor": 15.7}, {"step": "C* + F* → CF*", "times": "3", "rev-vdW-DF2": [0.0, 1.31, -0.9, 1.5, 3.2], "r²SCAN+rVV10": [1.54, -3.4, -0.5, 1.5], "optB88-vdW": [0.03, 1.32, -1.0, 1.5, 3.2], "RPBE": [-0.1, 1.24, -0.1, 2.2, 3.8], "bonds_at_the_saddle": "C–F 1.84 Å", "log10_prefactor": 13.0}, {"step": "F* + H* → HF*", "rev-vdW-DF2": [0.46, 0.9, 4.2, 5.8, 7.0], "r²SCAN+rVV10": [0.71, 1.11, 1.9, 3.9, 5.4], "optB88-vdW": [0.47, 0.92, 4.0, 5.6, 6.8], "RPBE": [0.82, 5.1, 6.5, 7.6], "bonds_at_the_saddle": "F–H 1.29 Å", "log10_prefactor": 13.7}, {"step": "HF* → HF(g)", "rev-vdW-DF2": [0.18, 0.18, 11.1, 11.3, 11.4], "r²SCAN+rVV10": [0.25, 0.25, 10.4, 10.7, 10.9], "optB88-vdW": [0.2, 0.2, 10.9, 11.1, 11.3], "RPBE": [0.04, 0.04, 12.6, 12.5, 12.5], "log10_prefactor": 12.9}, {"step": "Ir* → Ir(s)", "reaction_energy_eV": {"rev-vdW-DF2": -0.85, "r²SCAN+rVV10": -0.91, "optB88-vdW": -0.74, "RPBE": -0.7}}]}, {"dose": "O2", "sum": "5 O2(g) + 5 CF* → 5 CO2(g) + 5 F*", "steps": [{"step": "O2(g) → O2*", "times": "5", "rev-vdW-DF2": [-2.0, 0.0, 5.2, 5.1, 5.1], "r²SCAN+rVV10": [-1.94, 0.0, 5.2, 5.1, 5.1], "optB88-vdW": [-2.02, 0.0, 5.2, 5.1, 5.1], "RPBE": [-1.32, 0.0, 5.2, 5.1, 5.1]}, {"step": "O2* → 2 O*, with no saddle by assumption", "times": "5", "note": "Many starts of O2* fell apart as they relaxed on the learned potential PET-MAD, so the simulation lets it split and rejoin with no saddle, beside any path that has one. DFT didn't test that.", "reaction_energy_eV": {"rev-vdW-DF2": -2.23, "r²SCAN+rVV10": -2.42, "optB88-vdW": -2.26, "RPBE": -2.06}}, {"step": "CF* + O* → CFO*", "times": "5", "rev-vdW-DF2": [0.04, 0.79, 4.1, 5.6, 6.6], "r²SCAN+rVV10": [0.07, 0.85, 3.4, 5.0, 6.1], "optB88-vdW": [-0.03, 0.74, 4.6, 6.0, 6.9], "RPBE": [-0.12, 0.82, 3.8, 5.3, 6.4], "bonds_at_the_saddle": "O–C 1.98 Å", "log10_prefactor": 12.5}, {"step": "CFO* + O* → OCFO*", "times": "5", "rev-vdW-DF2": [-0.04, 0.63, 5.4, 6.5, 7.4], "r²SCAN+rVV10": [-0.03, 0.67, 5.0, 6.2, 7.1], "optB88-vdW": [-0.04, 0.67, 5.0, 6.2, 7.1], "RPBE": [-0.18, 0.78, 3.8, 5.3, 6.3], "bonds_at_the_saddle": "O–C 1.77 Å", "log10_prefactor": 12.1}, {"step": "OCFO* → CO2* + F*", "times": "5", "rev-vdW-DF2": [0.17, 0.99, 3.1, 4.9, 6.2], "r²SCAN+rVV10": [0.01, 1.07, 2.3, 4.2, 5.6], "optB88-vdW": [0.19, 0.95, 3.6, 5.3, 6.5], "RPBE": [0.51, 0.88, 4.3, 5.9, 7.0], "bonds_at_the_saddle": "C–F 1.40 Å", "log10_prefactor": 13.6}, {"step": "CO2* → CO2(g)", "times": "5", "values": "as above"}]}, {"dose": "H2", "sum": "5/2 H2(g) + 5 F* → 5 HF(g)", "steps": [{"step": "H2(g) → H2*", "times": "5/2", "rev-vdW-DF2": [-0.05, 0.0, 5.8, 5.7, 5.7], "r²SCAN+rVV10": [-0.07, 0.0, 5.8, 5.7, 5.7], "optB88-vdW": [-0.06, 0.0, 5.8, 5.7, 5.7], "RPBE": [0.03, 0.03, 5.8, 5.7, 5.7]}, {"step": "H2* → 2 H*, with no saddle by assumption", "times": "5/2", "note": "Many starts of H2* fell apart as they relaxed on the learned potential PET-MAD, so the simulation lets it split and rejoin with no saddle, beside any path that has one. DFT didn't test that.", "reaction_energy_eV": {"rev-vdW-DF2": -1.24, "r²SCAN+rVV10": -1.51, "optB88-vdW": -1.13, "RPBE": -1.04}}, {"step": "OH* + F* → HF* + O*", "times": "5", "note": "Its lowest proposed path had no saddle. Any further barrier is the height of a pose on that path over the lowest one.", "rev-vdW-DF2": [0.49, 0.49, 10.2, 11.0, 11.6], "r²SCAN+rVV10": [0.72, 0.72, 7.2, 8.5, 9.5], "optB88-vdW": [0.51, 0.51, 10.1, 10.9, 11.5], "RPBE": [0.22, 0.22, 13.0, 13.1, 13.1], "log10_prefactor": 15.3}, {"step": "HF* → HF(g)", "times": "5", "values": "as above"}, {"step": "H* + O* → OH*", "times": "5", "rev-vdW-DF2": [-0.02, 0.82, 5.0, 6.5, 7.5], "r²SCAN+rVV10": [-0.02, 0.93, 3.8, 5.5, 6.7], "optB88-vdW": [-0.04, 0.86, 4.6, 6.1, 7.2], "RPBE": [-0.07, 0.84, 4.8, 6.2, 7.3], "bonds_at_the_saddle": "O–H 1.40 Å", "log10_prefactor": 13.6}]}]}, "competing_reactions": {"fastest_steps_of_each_reactant_and_ligand": {"Ir(hfac)(CO)2*": [{"step": "Ir(hfac)(CO)2* → Ir(hfac)(CO)* + CO*, with no saddle by assumption", "values": "as above"}, {"step": "Ir(hfac)(CO)2* → Ir(hfac)(CO)* + CO*", "rev-vdW-DF2": [11.3, 11.5, 11.7], "r²SCAN+rVV10": [-0.99, 0.11, 11.6, 11.8, 12.0], "optB88-vdW": [-0.78, 0.13, 11.4, 11.7, 11.8], "RPBE": [-0.8, 0.12, 11.5, 11.7, 11.9], "bonds_at_the_saddle": "Ir–C 2.52 Å", "log10_prefactor": 12.8}, {"step": "Ir(hfac)(CO)2* → Ir(CF3C(O)CC(CF3)O)(CO)2* + H*", "rev-vdW-DF2": [0.6, 7.8, 8.7, 9.3], "r²SCAN+rVV10": [-0.55, 0.55, 8.3, 9.1, 9.7], "optB88-vdW": [-0.33, 0.74, 6.4, 7.5, 8.3], "RPBE": [-0.29, 5.4, 6.7, 7.6], "bonds_at_the_saddle": "C–H 1.50 Å", "log10_prefactor": 14.0}, {"step": "Ir(hfac)(CO)2* → Ir(hfac)(CO)2(g)", "rev-vdW-DF2": [3.51, 3.51, -18.6, -12.1, -7.6], "r²SCAN+rVV10": [4.24, 4.24, -26.4, -18.6, -13.1], "optB88-vdW": [3.48, 3.48, -18.3, -11.9, -7.4], "RPBE": [0.96, 0.96, 8.5, 10.3, 11.5], "log10_prefactor": 18.8}], "O2*": [{"step": "O2* → 2 O*", "rev-vdW-DF2": [-2.23, 0.08, 12.4, 12.5, 12.6], "r²SCAN+rVV10": [-2.42, 0.14, 11.7, 11.9, 12.1], "optB88-vdW": [-2.26, 0.06, 12.6, 12.7, 12.8], "RPBE": [-2.06, 0.08, 12.3, 12.5, 12.6], "bonds_at_the_saddle": "O–O 1.61 Å", "log10_prefactor": 13.2}, {"step": "O2* → O2(g)", "rev-vdW-DF2": [2.0, 2.0, -4.0, -0.4, 2.1], "r²SCAN+rVV10": [1.94, 1.94, -3.5, 0.0, 2.5], "optB88-vdW": [2.02, 2.02, -4.3, -0.6, 1.9], "RPBE": [1.32, 1.32, 3.2, 5.5, 7.1], "log10_prefactor": 17.1}], "H2*": [{"step": "H2* → 2 H*, with no saddle by assumption", "values": "as above"}, {"step": "H2* → H2(g)", "rev-vdW-DF2": [0.05, 0.05, 11.7, 11.6, 11.6], "r²SCAN+rVV10": [0.07, 0.07, 11.5, 11.5, 11.4], "optB88-vdW": [0.06, 0.06, 11.5, 11.5, 11.5], "RPBE": [-0.03, 0.0, 12.6, 12.3, 12.2], "log10_prefactor": 12.1}], "CO*": [{"step": "CO* → CO(g)", "rev-vdW-DF2": [2.24, 2.24, -7.5, -3.5, -0.7], "r²SCAN+rVV10": [2.48, 2.48, -10.0, -5.6, -2.5], "optB88-vdW": [2.2, 2.2, -7.1, -3.2, -0.4], "RPBE": [1.87, 1.87, -3.6, -0.3, 2.0], "log10_prefactor": 16.2}, {"step": "CO* → C* + O*", "rev-vdW-DF2": [0.7, 2.12, -10.3, -6.5, -3.8], "r²SCAN+rVV10": [0.64, 2.19, -11.0, -7.1, -4.3], "optB88-vdW": [0.81, 2.15, -10.7, -6.8, -4.0], "RPBE": [1.04, 2.48, -14.2, -9.7, -6.5], "bonds_at_the_saddle": "C–O 2.00 Å", "log10_prefactor": 12.1}], "hfac*": [{"step": "hfac* → CHC(CF3)O* + CF3CO*", "rev-vdW-DF2": [-0.63, 0.58, 7.2, 8.2, 9.0], "r²SCAN+rVV10": [-0.76, 0.59, 7.1, 8.1, 8.9], "optB88-vdW": [-0.58, 0.59, 7.1, 8.2, 8.9], "RPBE": [-0.61, 0.5, 8.1, 9.0, 9.6], "bonds_at_the_saddle": "C–C 2.03 Å", "log10_prefactor": 13.3}, {"step": "hfac* → CF3C(O)CC(CF3)O* + H*", "rev-vdW-DF2": [-0.17, 0.81, 5.9, 7.2, 8.1], "r²SCAN+rVV10": [-0.36, 0.73, 6.8, 7.9, 8.7], "optB88-vdW": [-0.08, 0.91, 4.9, 6.4, 7.4], "RPBE": [-0.03, 0.89, 5.2, 6.6, 7.6], "bonds_at_the_saddle": "C–H 1.36 Å", "log10_prefactor": 14.4}, {"step": "hfac* + O* → CF3C(O)CC(CF3)O* + OH*", "rev-vdW-DF2": [-0.19, 0.94, 4.3, 5.8, 6.9], "r²SCAN+rVV10": [-0.38, 0.98, 3.9, 5.5, 6.6], "optB88-vdW": [-0.12, 1.02, 3.4, 5.1, 6.2], "RPBE": [-0.11, 1.03, 3.3, 5.0, 6.2], "bonds_at_the_saddle": "C–H 1.58 Å, H–O 1.11 Å", "log10_prefactor": 14.0}]}, "the_precursor_alone": {"about": "One dose and purge of the precursor on the clean face at 400 °C, in rev-vdW-DF2's simulation.", "gases_given_off_less_taken_up_per_nm2": {"CO2(g)": 4.1, "Ir(hfac)(CO)2(g)": -2.1, "HF(g)": 2.1, "CO(g)": 0.13}, "left_on_each_nm2": {"CF*": 10}, "one_of_its_routes": "Ir(hfac)(CO)2(g) → Ir(s) + 2 CO2(g) + HF(g) + 5 CF*", "steps": [{"step": "Ir(hfac)(CO)2(g) → Ir(hfac)(CO)2*", "values": "as above"}, {"step": "Ir(hfac)(CO)2* → Ir(hfac)(CO)* + CO*, with no saddle by assumption", "values": "as above"}, {"step": "Ir(hfac)(CO)* → Ir(hfac)* + CO*", "values": "as above"}, {"step": "Ir(hfac)* → Ir(CF3C(O)CC(CF3)O)* + H*", "values": "as above"}, {"step": "Ir(CF3C(O)CC(CF3)O)* → Ir* + CF3C(O)CC(CF3)O*", "values": "as above"}, {"step": "CF3C(O)CC(CF3)O* → CC(CF3)O* + CF3CO*", "values": "as above"}, {"step": "CC(CF3)O* → CF3CO* + C*", "values": "as above"}, {"step": "CF3CO* → CCF3* + O*", "times": "2", "values": "as above"}, {"step": "CCF3* → CCF2* + F*", "times": "2", "values": "as above"}, {"step": "CCF2* → CCF* + F*", "times": "2", "values": "as above"}, {"step": "CCF* → CF* + C*", "times": "2", "values": "as above"}, {"step": "CO* + O* → CO2*", "times": "2", "values": "as above"}, {"step": "CO2* → CO2(g)", "times": "2", "values": "as above"}, {"step": "C* + F* → CF*", "times": "3", "values": "as above"}, {"step": "F* + H* → HF*", "values": "as above"}, {"step": "HF* → HF(g)", "values": "as above"}, {"step": "Ir* → Ir(s)", "values": "as above"}]}, "by_thermodynamics": {"about": "Each reactant's most favourable overall reaction by itself or with the film, whatever its rate, among the calculated solids and this network's gases, by rev-vdW-DF2's free energy at 300 °C.", "Ir(hfac)(CO)2": {"reaction": "Ir(hfac)(CO)2(g) → Ir(s) + 15/4 C(s) + 5/4 CF4(g) + 2 CO2(g) + HF(g)", "electronic energy, and free energy at 200, 300 and 400 °C with each gas at 1 bar, in eV": {"rev-vdW-DF2": [-3.37, -5.46, -5.87, -6.27], "r²SCAN+rVV10": [-3.36, -5.46, -5.87, -6.27], "optB88-vdW": [-3.18, -5.28, -5.68, -6.08], "RPBE": [-3.02, -5.12, -5.53, -5.93]}, "agreement": "The functionals agree on the sign at 300 °C, where they differ by up to 0.34 eV, or 6% of its mean size."}, "O2": {"reaction": "Ir(s) + O2(g) → IrO2(s)", "electronic energy, and free energy at 200, 300 and 400 °C with each gas at 1 bar, in eV": {"rev-vdW-DF2": [-2.81, -1.81, -1.61, -1.41], "r²SCAN+rVV10": [-2.98, -1.98, -1.78, -1.58], "optB88-vdW": [-3.06, -2.06, -1.87, -1.67], "RPBE": [-1.8, -0.8, -0.61, -0.41]}, "agreement": "The functionals agree on the sign at 300 °C, where they differ by up to 1.26 eV, or 86% of its mean size."}, "H2": "none"}, "decomposition_in_the_gas": {"method": "Single points in Gaussian bases in our DFT code, on PBE0-D3(BJ) structures, for the single steps that a search with the learned potential OrbMol-v2 found likeliest. Saddles have transition-state theory's rates, and bonds that break without one a ceiling, from rejoining at every collision. The rates are for 10 Pa of the vapour in 100 Pa of N2, and are forward ones alone, so less is lost where the products rejoin. Surfaces, chains and routes of several steps aren't counted, and can be far faster. Against 5 measured rates of silanes' and aluminium alkyls' eliminations at high pressure, the rates were off by a mean factor of 18.1 in ωB97M-V, 19.8 in PBE0-D3(BJ) and 86.0 in r²SCAN-D4. As free-energy barriers, in ωB97M-V, 8 differences between them of over 0.2 eV (0.68 on average) were 29% off, and 100% had the right sign. So ωB97M-V missed our pass mark (tenfold, with differences under 50% off and 85% right in sign). No transition metal's rate was checked, nor the slowing at low pressure. These rates aren't in the simulation.", "Ir(hfac)(CO)2": {"fastest_at_400_°C": "Ir(hfac)(CO)2 → Ir(hfac)(CO) + CO", "log10 of a ceiling on the calculated channels' forward rate per second at 200, 300 and 400 °C": {"ωB97M-V": [-11.9, -6.6, -2.9], "PBE0-D3(BJ)": [-14.6, -9.0, -4.9], "r²SCAN-D4": [-12.3, -7.7, -4.5], "ωB97M(2)": [-13.8, -8.2, -4.3], "CCSD(T)": [-13.0, -7.5, -3.6]}}, "O2": {"fastest_at_400_°C": "O2 → 2 O", "log10 of a ceiling on the calculated channels' forward rate per second at 200, 300 and 400 °C": {"ωB97M-V": [-48.3, -38.7, -32.0], "PBE0-D3(BJ)": [-49.1, -39.4, -32.5], "r²SCAN-D4": [-51.4, -41.2, -34.1], "ωB97M(2)": [-47.9, -38.4, -31.7], "CCSD(T)": [-45.8, -36.6, -30.2]}}, "H2": {"fastest_at_400_°C": "H2 → 2 H", "log10 of a ceiling on the calculated channels' forward rate per second at 200, 300 and 400 °C": {"ωB97M-V": [-39.8, -31.6, -25.8], "PBE0-D3(BJ)": [-38.0, -30.1, -24.5], "r²SCAN-D4": [-39.4, -31.3, -25.6], "ωB97M(2)": [-39.8, -31.6, -25.8], "CCSD(T)": [-40.2, -31.9, -26.1]}}}}, "simulated_growth": {"about": "Simulated every 25 °C. Growth is the metal's atoms a nm² in the last cycle, and counts from 0.15. It's unlimited, as in chemical vapour deposition, if it's over 30 or if a dose of the precursor by itself still deposits over a quarter as much after 200 to 1,900 s of it, on the shared steps, which lack any traps or routes that this cycle's add. That deposit may then still be changing, by tenfold or more. What one reactant deposits otherwise is named at about that share, and etching is a net loss of the metal. Such rates assume an endless supply of gas. Self-limited growth needn't be saturated, since the cycle may clear the residues that stop a reactant by itself. A window is where growth is self-limited, the metal's share of the deposit is within 9 at.% of the film's, the precursor doesn't go on depositing with its residues, and no foreign solid is named. One is named only if it's favoured at the end of every dose (in unlimited growth, of the precursor's), among the elements and the incomplete set of compounds, nearly all binary, that were calculated. The face also has to hold over one atom a nm² of each of its foreign elements, even if only in whole ligands, so a solid may be favoured within a window too. Of several, the one that gains most for each of its atoms is named, though another may be more stable. Where the cycles swing, and no solid passes that test in all of them, one that passes it in over half of them is named. All four functionals put every checked deposition from a halide, a carbonyl or RuO4 too far uphill, by about half of its enthalpy's mean size, so a lack of growth, or etching, may be false even where they agree.", "doubt": "The precursor's carbon has no sink in the model's main runs, so any that stays shuts the face, and limits the growth by assumption. A lack of deposition by the precursor alone, or a window's upper end, is therefore no sign that it's stable. In the other limit, if its carbon can also become graphite with no barrier, which may be too easy, the precursor alone still stops up to 650 °C in rev-vdW-DF2. Other residues, or fragments that don't reach bare C, can still shut the face, so that is no sign of stability either. IrO2 or IrO3 leaves as fast as its vapour pressure in the model allows at 325 to 650 °C in rev-vdW-DF2; 500 to 650 °C in r²SCAN+rVV10; 350 to 650 °C in optB88-vdW. That rate is an upper bound, and the pressure can be several powers of ten off, so any etching, onset or end of growth there is unsure. At 200 to 250 °C in rev-vdW-DF2; 225 to 275 °C in r²SCAN+rVV10; 200 to 225 and 400 °C in optB88-vdW the cycles don't settle, but swing, and their mean is given. Such swings need the model's uniform layer, and may not be real. Up to 400 °C the film is etched as IrO3 in only some functionals (400 °C in rev-vdW-DF2; 50 to 400 °C in RPBE), so that may be their error. At 50 °C that gas's vapour pressure is about 1e-21 Pa in rev-vdW-DF2, 1e-30 Pa in r²SCAN+rVV10, 1e-22 Pa in optB88-vdW and 1e2 Pa in RPBE.", "rev-vdW-DF2": {"outcomes": {"50 to 75 °C": "no growth of Ir", "100 to 375 °C": "self-limited growth", "400 to 650 °C": "etching"}, "°C": [100, 150, 200, 250, 300, 350, 400], "Ir in a cycle": [1.0, 1.2, 1.4, 1.9, 2.1, 1.9, -4.2], "Ir from the precursor alone, with no sink for its carbon": [0, 0, 0, 0, 0, 0, 0], "Ir from the precursor alone, if its residues can form solids, and its carbon graphite, with no barrier": [0, 0.01, 0, 0, 0, 0, 0], "still_changing_in_the_last_cycle": "50 °C", "where_the_layer_swings_from_cycle_to_cycle_so_that_the_last_ones'_mean_is_given": "200 to 275 °C", "C left in broken ligands by its first dose": [9.4, 9.5, 10, 11, 10, 10, 10], "at_75_°C_where_the_cycles_give_no_growth": {"left_on_each_nm2": {"H*": 13, "CHCF*": 5.5, "CCF3*": 0.86}}}, "r²SCAN+rVV10": {"outcomes": {"50 °C": "self-limited growth", "75 °C": "no growth of Ir", "100 to 575 °C": "self-limited growth", "600 to 650 °C": "etching"}, "°C": [100, 150, 200, 250, 300, 350, 400], "Ir in a cycle": [0.3, 1.1, 1.3, 1.5, 2.1, 2.3, 2.4], "Ir from the precursor alone, with no sink for its carbon": [0, 0.0055, 0, 0, 0, 0, 0], "Ir from the precursor alone, if its residues can form solids, and its carbon graphite, with no barrier": [0, 0, 0, 0, 0, 0, 0], "still_changing_in_the_last_cycle": "75 °C", "earlier_cycles_that_did_grow_where_the_last_doesn't,_if_ten_or_more": {"75 °C": 16}, "where_the_layer_swings_from_cycle_to_cycle_so_that_the_last_ones'_mean_is_given": "225 to 275 °C", "C left in broken ligands by its first dose": [8.6, 8.9, 9.7, 9.9, 10, 10, 10]}, "optB88-vdW": {"outcomes": {"50 to 75 °C": "no growth of Ir", "100 to 400 °C": "self-limited growth", "425 to 650 °C": "etching"}, "°C": [100, 150, 200, 250, 300, 350, 400], "Ir in a cycle": [0.47, 1.3, 1.6, 2.1, 2.4, 2.4, 0.56], "Ir from the precursor alone, with no sink for its carbon": [0, 0, 0, 0, 0, 0, 0], "Ir from the precursor alone, if its residues can form solids, and its carbon graphite, with no barrier": [0, 0, 0, 0, 0, 0, 0], "still_changing_in_the_last_cycle": "50 °C", "where_the_layer_swings_from_cycle_to_cycle_so_that_the_last_ones'_mean_is_given": "200 to 225, 275 and 400 to 425 °C", "C left in broken ligands by its first dose": [9.5, 9.4, 11, 11, 11, 11, 11], "at_75_°C_where_the_cycles_give_no_growth": {"left_on_each_nm2": {"H*": 12, "CHCF*": 5.8, "CCF3*": 0.68}}}, "RPBE": {"outcomes": {"50 to 650 °C": "etching"}, "°C": [100, 150, 200, 250, 300, 350, 400], "Ir in a cycle": [-20000, -13000000, -12000000, -10000000, -8800000, -7600000, -6500000], "Ir from the precursor alone, with no sink for its carbon": [0, 0, 0, 0, 0, 0, 0], "Ir from the precursor alone, if its residues can form solids, and its carbon graphite, with no barrier": [0, 0, 0, 0, 0, 0, 0], "where_the_layer_swings_from_cycle_to_cycle_so_that_the_last_ones'_mean_is_given": "225 to 275 °C", "C left in broken ligands by its first dose": [6.1, 8.7, 9.3, 10, 9.7, 8.9, 8.4]}, "rev-vdW-DF2, if every adsorbate crowds every other": {"50 °C": "no growth of Ir", "75 to 125 °C": "self-limited growth", "150 °C": "self-limited growth, with solid C favoured", "175 to 375 °C": "self-limited growth", "400 to 650 °C": "etching"}}, "one_simulated_cycle": {"about": "The mean of the last 30 of the 100 cycles, which swing, of rev-vdW-DF2's simulation at 250 °C, on each nm². Only the largest amounts are given.", "doses": [{"dose": "Ir(hfac)(CO)2", "gases_given_off_less_taken_up": {"CO2(g)": 3.2, "Ir(hfac)(CO)2(g)": -1.9, "HF(g)": 0.92, "CO(g)": 0.88, "H2(g)": 0.28, "H2O(g)": 0.21}, "left_after_its_purge": {"CF*": 8.2, "CCF3*": 0.77, "C*": 0.49}}, {"dose": "O2", "gases_given_off_less_taken_up": {"O2(g)": -16, "CO2(g)": 7.9, "CF2O(g)": 1.3}, "left_after_its_purge": {"O*": 13, "F*": 6.4, "CF3C(O)O*": 0.53, "IrO*": 0.058}}, {"dose": "H2", "gases_given_off_less_taken_up": {"H2(g)": -18, "H2O(g)": 14, "HF(g)": 8.0}, "left_after_its_purge": {"C*": 1.1}}]}, "simulated_window_up_to_400_°C": {"rev-vdW-DF2": "100 to 375 °C", "r²SCAN+rVV10": "50 and 100 to 400 °C", "optB88-vdW": "100 to 400 °C", "RPBE": "none", "agreement": "The functionals disagree on whether there is one.", "rev-vdW-DF2, if every adsorbate crowds every other": "75 to 125 and 175 to 375 °C", "rev-vdW-DF2, if the steps whose tops weren't found have no barrier": "100 to 375 °C", "what the precursor's own deposition leaves of each window if its carbon can also become graphite with no barrier": {"rev-vdW-DF2": "100 to 375 °C", "r²SCAN+rVV10": "50 and 100 to 400 °C", "optB88-vdW": "100 to 400 °C"}, "caveat": "Within rev-vdW-DF2's window, a long dose of the precursor by itself favours solid C. It might go on decomposing on that solid, which the model can't show, so a real window may end far lower.", "solids_within_a_cycle": "At 250 °C, in most or all of the last cycles, rev-vdW-DF2 favours solid C after Ir(hfac)(CO)2, by 0.60 eV an atom; and IrO2 after O2, by 0.47 eV an atom. The model keeps such atoms on top, for another dose to remove, so a real film may be less pure, or that solid."}}